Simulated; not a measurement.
{"formula": "Mg2Al2Te2Se3", "space_group": "P-3m1", "property": "phonon spectrum", "method": {"name": "harmonic phonons by finite displacements in r²SCAN+rVV10", "program": "The DFT code for the forces and phonopy 4.13 for the interpolation, with our own scripts for the force constants and sums", "known_error": "In our tests of r²SCAN on insulators without moments, the highest optical frequency at Γ, without any longitudinal shift, was typically 1.3% from the measured one (91 crystals) and the entropy at 298 K 1.2% (62), with nine in ten within about 6 and 4%, but one soft polar mode was 30% too low."}, "notes": ["The force constants are from frozen waves at 4 distinct wavevectors, on a superlattice that is at least 8 Å across.", "The LO–TO splitting is from Born charges and ε∞ found by perturbation theory with r²SCAN.", "The sums over the modes are given whether or not the crystal survives to each temperature, and leave out anharmonicity and thermal expansion.", "An instability between the calculated wavevectors could be missed, as could a weak one to a uniform strain.", "The Debye temperature is that of a Debye spectrum with the same mean frequency, and can lie far from the usual one, which rests on the sound waves.", "The dispersion's lines are in the reciprocal axes of the conventional cell, and run from Γ up to the wave that doubles the primitive cell. A point with * is interpolated, which is least sure for the lowest branches, and can make a real mode imaginary. At ζ = 0 the longitudinal modes have their shift for that direction. On a superlattice under 10 Å across, a low mode with * can be off by half or more, as one was in our test of HfVGe.", "The values leave out spin–orbit coupling.", "The remaining notes are on the crystal's structure and ground state.", "The gap in r²SCAN+rVV10 is typically 20 to 30% too narrow, by our tests.", "With spin–orbit coupling a gap in r²SCAN+rVV10 is usually too narrow, so it needn't be nearer the real one than the gap without."], "caution": "Some of these results are doubtful; see the notes after them.", "structure": {"cell": {"a": 4.038, "c": 16.566}, "sites": [["Mg", "2d", "1/3", "2/3", 0.0943], ["Al", "2d", "1/3", "2/3", 0.6854], ["Te", "2d", "1/3", "2/3", 0.3907], ["Se", "1a", 0, 0, 0], ["Se", "2d", "1/3", "2/3", 0.8241]], "relaxed_in": "r²SCAN+rVV10", "starting_structure": "a calculated one, made by putting other elements into a structure from the Materials Project or the Crystallography Open Database and relaxing it with the learned potential PET-OMat"}, "values": {"has_imaginary_modes": false, "highest_frequency_cm-1": 469, "optical_frequencies_at_gamma_cm-1": [31, 31, 41, 41, 62, 64, 64, 84, 84, 115, 170, 183, 199, 199, 208, 208, 255, 268, 268, 268, 268, 301, 454, 469], "frequencies_at_zone_boundary_cm-1": {"A": [13, 13, 25, 25, 25, 43, 43, 54, 64, 64, 84, 84, 117, 170, 184, 199, 199, 208, 208, 268, 268, 268, 268, 289, 301, 469, 469], "L": [62, 68, 70, 74, 79, 80, 85, 97, 98, 111, 117, 130, 145, 168, 172, 186, 188, 205, 208, 232, 260, 261, 283, 321, 331, 413, 417], "M": [63, 66, 69, 75, 78, 79, 87, 97, 98, 112, 116, 130, 145, 168, 173, 186, 188, 205, 208, 232, 260, 261, 283, 325, 327, 414, 416]}, "dispersion_cm-1": {"(ζ, 0, 0)": {"ζ = 0": [0, 0, 0, 31, 31, 41, 42, 62, 64, 64, 84, 90, 115, 170, 183, 199, 208, 208, 223, 255, 268, 268, 268, 301, 317, 454, 469], "ζ = 1/4*": [43, 46, 50, 53, 64, 69, 73, 87, 91, 99, 106, 117, 131, 167, 172, 198, 200, 210, 232, 234, 264, 265, 278, 312, 318, 433, 436], "ζ = 1/2": [63, 66, 69, 75, 78, 79, 87, 97, 98, 112, 116, 130, 145, 168, 173, 186, 188, 205, 208, 232, 260, 261, 283, 325, 327, 414, 416]}, "(ζ, ζ, 0)": {"ζ = 0": [0, 0, 0, 31, 31, 41, 42, 62, 64, 64, 84, 90, 115, 170, 183, 199, 208, 208, 223, 255, 268, 268, 268, 301, 317, 454, 469], "ζ = 1/3*": [68, 68, 73, 73, 94, 100, 100, 106, 115, 121, 127, 132, 132, 162, 162, 181, 181, 215, 234, 234, 250, 296, 296, 296, 298, 408, 408], "ζ = 1/2": [63, 66, 69, 75, 78, 79, 87, 97, 98, 112, 116, 130, 145, 168, 173, 186, 188, 205, 208, 232, 260, 261, 283, 325, 327, 414, 416]}, "(0, 0, ζ)": {"ζ = 0": [0, 0, 0, 31, 31, 41, 41, 62, 64, 64, 84, 84, 115, 170, 184, 199, 199, 208, 208, 268, 268, 268, 268, 289, 301, 469, 469], "ζ = 1/4*": [8, 8, 16, 28, 28, 42, 42, 58, 64, 64, 84, 84, 116, 170, 184, 199, 199, 208, 208, 268, 268, 268, 268, 289, 301, 469, 469], "ζ = 1/2": [13, 13, 25, 25, 25, 43, 43, 54, 64, 64, 84, 84, 117, 170, 184, 199, 199, 208, 208, 268, 268, 268, 268, 289, 301, 469, 469]}}, "density_of_states": {"bin_width_cm-1": 25, "percent_of_modes": [0, 4, 14, 15, 9, 6, 7, 6, 8, 5, 7, 5, 6, 1, 0, 0, 5, 2, 1]}, "mean_frequency_cm-1": 178, "mean_frequency_by_element_cm-1": {"Mg": 201, "Al": 300, "Te": 106, "Se": 130}, "debye_temperature_of_the_mean_frequency_K": 342, "widest_gap_cm-1": 77, "branch_groups": [{"branches": 13, "range_cm-1": [0, 145], "kinetic_energy_percent": {"Se": 50, "Te": 37}}, {"branches": 12, "range_cm-1": [161, 331], "kinetic_energy_percent": {"Mg": 41, "Al": 30, "Se": 19}}, {"branches": 2, "range_cm-1": [408, 469], "kinetic_energy_percent": {"Al": 83, "Se": 14}}], "zero_point_energy_meV_per_atom": 33.1, "vibrational_free_energy_meV_per_atom": {"50 K": 32, "100 K": 28, "200 K": 7, "298 K": -24, "600 K": -161, "1000 K": -402}, "vibrational_entropy_J_per_K_mol_atoms": {"50 K": 4.7, "100 K": 12.9, "200 K": 25.7, "298 K": 34.6, "600 K": 51.3, "1000 K": 63.9}, "isochoric_heat_capacity_J_per_K_mol_atoms": {"50 K": 8.2, "100 K": 15.4, "200 K": 21.2, "298 K": 23.1, "600 K": 24.4, "1000 K": 24.8}, "isochoric_specific_heat_at_298_K_J_per_g_K": 0.349, "mean_on_site_force_constant_N_per_m": {"Mg": 63, "Al": 161, "Te": 119, "Se": 103}, "rms_displacement_along_one_axis_at_298_K_Å": {"Mg": 0.127, "Al": 0.113, "Te": 0.111, "Se": 0.113}, "rms_displacement_along_one_axis_at_0_K_Å": {"Mg": 0.064, "Al": 0.054, "Te": 0.041, "Se": 0.046}, "rms_displacement_by_axis_at_298_K_Å": {"Mg": {"c": 0.128, "perpendicular to c": 0.126}, "Al": {"c": 0.117, "perpendicular to c": 0.112}, "Te": {"c": 0.12, "perpendicular to c": 0.106}, "Se": {"c": 0.108, "perpendicular to c": 0.115}}}, "ground_state": {"method": "r²SCAN+rVV10", "program": "dft", "energy_above_hull_meV_per_atom": 3, "magnetic_order": "none"}, "notes_on_the_results": {"notes": ["The optical frequencies at Γ are without the shift of the longitudinal modes, which takes none above the highest.", "The zone's boundary is listed only where a wave doubles the cell. The softest mode there has 48% of its kinetic energy on Se and 35% on Te, and moves the atoms mostly perpendicular to c.", "The displacements are rough, since they rest on long waves that slide layers, chains or molecules past one another."]}, "run_times": {"this_property": ["r²SCAN+rVV10 single point (9 atoms, 128 k-points): 13 s on 4 vCPUs (AMD EPYC).", "r²SCAN+rVV10 single point, 35 runs: from 9 s (9 atoms, 128 k-points) to 25 s (18 atoms, 64 k-points) on 16 vCPUs (AMD EPYC), summing to 10 min.", "r²SCAN DFPT permittivity and Born charges with their ground state (9 atoms, 98 k-points, further k-points of its own for the field's response): 69 s on 4 vCPUs (Intel Xeon 6975P-C).", "phonopy, phonon spectrum and thermal properties from given force constants (9 atoms): 2 s on 4 vCPUs (AMD EPYC).", "phonopy, phonon density of states from given force constants (9 atoms): 2 s on 4 vCPUs (AMD EPYC).", "phonopy, phonon dispersion from given force constants (9 atoms): 2 s on 4 vCPUs (AMD EPYC).", "Together these used 2.8 vCPU-hours."]}}